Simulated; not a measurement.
{"formula": "EuRu4Sb12", "space_group": "Im-3", "property": "sound speeds, the Debye temperature, and rough estimates of the thermal conductivity", "method": {"name": "Christoffel's equation for sound, starting from the crystal as relaxed in RPBE", "program": "dft", "run_in": "RPBE", "by_quantity": ["Debye temperature, longitudinal speed of sound, transverse speed of sound: RPBE, from the elastic constants"], "in_general": "The elastic constants, from strained cells in the ground state's own method, give the speeds and the Debye temperature. Cahill's model gives the conductivity of a glass, and Slack's formula a rough one for the crystal, with no scattering calculated and the anharmonicity guessed from Poisson's ratio. In our test on 51 measured crystals, with r²SCAN's elastic constants, Slack's was typically off by a factor of 2.6, either way. The ground state's own program gives the stresses. Our own scripts fit the elastic constants to them, and apply the published formulas."}, "values": {"longitudinal_sound_speed_of_a_polycrystal_in_km/s": 4.26, "shear_sound_speed_of_a_polycrystal_in_km/s": 2.33, "Debye_mean_of_the_sound_speeds_in_km/s": 2.58, "highest_sound_speed_in_any_direction_in_km/s": 4.57, "lowest_sound_speed_in_any_direction_in_km/s": 2.09, "acoustic_impedance_of_a_polycrystal_in_MRayl": 33.6, "Debye_temperature_from_the_elastic_constants_in_K": 263, "least_lattice_thermal_conductivity_at_300_K_by_Cahill's_model_in_W/(m_K)": 0.55, "lattice_thermal_conductivity_at_300_K_by_Slack's_formula_in_W/(m_K)": null}, "structure": {"cell": {"a": 9.463}, "sites": [["Eu", "2a", 0, 0, 0], ["Ru", "8c", 0.25, 0.25, 0.25], ["Sb", "24g", 0, 0.1585, 0.3414]], "relaxed_in": "RPBE", "starting_structure": "a calculated one from the Materials Project"}, "notes_on_the_results": {"notes": ["Sound, from the elastic constants by the DFT code's RPBE: in a polycrystal 4.26 km/s lengthwise and 2.33 in shear, from a bulk modulus of 85.9 GPa, a shear modulus of 42.9 GPa and a density of 7.91 g/cm³. Its acoustic impedance is 33.6 MRayl.", "The three waves' speeds in km/s are 4.57, 2.09 and 2.09 along a. Over all directions they range from 2.09 to 4.57.", "Debye temperature: 263 K, from a mean speed of 2.58 km/s, which is over the single crystal's directions and weights the slowest waves most.", "Cahill's model gives 0.55 W/(m K) at 300 K for the conductivity that its lattice would have as a glass, which is roughly the least that it could have.", "In RPBE it is a metal, whose electrons carry and scatter heat, so Slack's estimate is left out."]}, "run_times": {"this_calculation": ["RPBE relaxation in a fixed cell for the elastic constants, 3 runs (17 atoms, 9×9×9 k-mesh, spin-polarised): from 2.7 min (3 steps) to 8.2 min (5 steps) on 16 vCPUs, summing to 19 min."]}}